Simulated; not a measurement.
{"formula": "Sr5(BO3)3F", "space_group": "Pnma", "property": "electronic permittivity and Born charges", "method": {"name": "HSE06 perturbation theory, with the ions held, on the structure from r²SCAN", "program": "dft", "known_error": "In our tests of HSE06 on 19 crystals without moments, the electronic permittivity was typically 2% from the measured one, and at worst 35% too low."}, "notes": ["The indices and the reflectance, at normal incidence, hold well below the gap and above the vibrations, and the polarisability is by Clausius and Mossotti's relation. A single permittivity is a mean over directions, and the single index and the reflectance follow from the mean electronic permittivity. The principal indices are listed lowest first, and the birefringence is their spread.", "Tensors have x along a and y in the plane of a and b, and a Born tensor is that of the atom at its site's listed position, with a row for each direction of the field. An element's sites are numbered in the structure's order.", "The structure's stability wasn't tested in HSE06.", "The remaining notes are on the crystal's structure and ground state.", "The gap in r²SCAN is typically 20 to 30% too narrow, by our tests."], "structure": {"cell": {"a": 7.23, "b": 14.07, "c": 9.818}, "sites": [["Sr", "4c", 0.2111, 0.25, 0.0195], ["Sr", "8d", 0.0288, 0.6126, 0.2532], ["Sr", "8d", 0.2483, 0.6199, 0.8741], ["B", "4c", 0.2179, 0.25, 0.6107], ["B", "8d", 0.1994, 0.0387, 0.0615], ["O", "4c", 0.0563, 0.25, 0.5373], ["O", "4c", 0.2153, 0.25, 0.7518], ["O", "4c", 0.3853, 0.25, 0.5447], ["O", "8d", 0.092, 0.0899, 0.1518], ["O", "8d", 0.219, 0.0449, 0.6041], ["O", "8d", 0.2231, 0.0694, 0.9286], ["F", "4c", 0.3656, 0.25, 0.2358]], "relaxed_in": "r²SCAN", "starting_structure": "a measured one from the Crystallography Open Database"}, "values": {"electronic_permittivity": 2.75, "refractive_index": 1.66, "principal_refractive_indices": [1.643, 1.658, 1.675], "birefringence": 0.032, "reflectance_below_the_gap": 0.061, "electronic_polarisability_Å3_per_formula_unit": 22.0, "electronic_permittivity_tensor": [[2.7, 0, 0], [0, 2.75, 0], [0, 0, 2.81]], "born_charges_e": [{"site": "Sr1", "mean": 2.54, "tensor": [[2.59, 0, 0.08], [0, 2.55, 0], [0.09, 0, 2.46]]}, {"site": "Sr2", "mean": 2.44, "tensor": [[2.64, -0.09, -0.17], [-0.03, 2.34, 0.02], [-0.08, 0.05, 2.33]]}, {"site": "Sr3", "mean": 2.42, "tensor": [[2.16, -0.03, -0.08], [-0.01, 2.46, 0.04], [-0.11, 0, 2.63]]}, {"site": "B1", "mean": 1.87, "tensor": [[2.48, 0, -0.04], [0, 0.74, 0], [-0.07, 0, 2.4]]}, {"site": "B2", "mean": 1.91, "tensor": [[1.09, -0.84, -0.5], [-0.9, 2.1, -0.46], [-0.46, -0.44, 2.52]]}, {"site": "O1", "mean": -1.81, "tensor": [[-2.38, 0, -0.29], [0, -1.35, 0], [-0.28, 0, -1.7]]}, {"site": "O2", "mean": -1.86, "tensor": [[-1.68, 0, 0.06], [0, -1.56, 0], [0.04, 0, -2.33]]}, {"site": "O3", "mean": -1.87, "tensor": [[-2.4, 0, 0.36], [0, -1.47, 0], [0.36, 0, -1.74]]}, {"site": "O4", "mean": -1.81, "tensor": [[-1.74, 0.28, 0.22], [0.33, -1.72, -0.2], [0.23, -0.2, -1.98]]}, {"site": "O5", "mean": -1.87, "tensor": [[-1.58, 0.42, 0.18], [0.53, -2.2, -0.4], [0.22, -0.39, -1.81]]}, {"site": "O6", "mean": -1.86, "tensor": [[-1.36, -0.02, 0.23], [0.02, -1.76, 0.41], [0.24, 0.41, -2.47]]}, {"site": "F", "mean": -1.31, "tensor": [[-1.03, 0, -0.07], [0, -1.37, 0], [-0.02, 0, -1.54]]}]}, "ground_state": {"method": "r²SCAN", "program": "dft", "energy_above_hull_meV_per_atom": 3, "magnetic_order": "none"}, "run_times": {"this_property": ["HSE06 single point (72 atoms, 4 k-points): 40 s on 16 vCPUs (AMD EPYC).", "HSE06 DFPT permittivity and Born charges with their ground state (72 atoms, 4 k-points, further k-points of its own for the field's response): 2.6 min on 32 vCPUs (AMD EPYC).", "Together these used 95 vCPU-minutes."]}}